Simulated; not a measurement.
{"formula": "NbIrP", "space_group": "P-62m", "property": "Bader charges", "method": {"name": "r²SCAN, with Bader's analysis of the density", "program": "our DFT code", "known_error": "In our tests on over 100 crystals, our DFT code's and VASP's mean charges of an element differed by 0.01 e in the median, and by about 0.3 e at most, in perchlorates, where our DFT code's match a calculation with all the electrons."}, "notes": ["Sites are numbered by element in the order of the structure's list, and are given only where an element's atoms differ by 0.05 e or more.", "A Bader charge is not an oxidation state: in a salt it's usually smaller, and in an alloy it also counts how the atoms share the space.", "Our own script averages the atoms' charges, and gives any maximum of the density on a bond between two like atoms of a non-metal or metalloid to those atoms.", "Electrons between the atoms, as in an electride, count as an atom's unless the density has a maximum there.", "The values leave out spin–orbit coupling."], "caution": "The crystal's structure or ground state is in some doubt; see the notes after the results.", "structure": {"cell": {"a": 6.224, "c": 3.892}, "sites": [["Nb", "3f", 0.3992, 0, 0], ["Ir", "3g", 0.7323, 0, 0.5], ["P", "1a", 0, 0, 0], ["P", "2d", "1/3", "2/3", 0.5]], "relaxed_in": "r²SCAN", "starting_structure": "a calculated one from the Alexandria database"}, "values": {"mean_charges_e": {"Nb": 1.38, "Ir": -0.77, "P": -0.61}, "charges_of_unlike_sites_e": {"P1": -0.54, "P2": -0.64}, "mean_basin_volumes_Å3": {"Nb": 12.8, "Ir": 17.1, "P": 13.6}}, "ground_state": {"method": "r²SCAN", "program": "our DFT code", "energy_above_hull_meV_per_atom": 79, "magnetic_order": "none"}, "notes_on_the_results": {"notes": ["The remaining notes are on the crystal's structure and ground state.", "Another structure of this formula, one built by analogy with a form of NbRhP, in space group Pnma, lies 7 meV per atom below the crystal."]}, "run_times": {"this_property": ["Our DFT code, r²SCAN single point with Bader charges (9 atoms, 832 k-points): 45 s on 4 vCPUs (Intel Xeon)."]}}